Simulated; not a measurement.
{"formula": "Sr2NiCu3Sn4", "space_group": "P-4m2", "property": "electric field gradients and quadrupole couplings", "method": {"name": "r²SCAN", "program": "our DFT code", "known_error": "In our tests on 74 crystals, 83 quadrupole couplings of various elements lay typically 10% from the measured ones, and within 25% four times in five, though small ones can be far off."}, "notes": ["The gradients are for atoms at rest. Vzz is the tensor's principal value of largest size. A coupling is the size of eQVzz/h, for the isotope's tabulated quadrupole moment Q (Stone, IAEA, INDC(NDS)-0833, 2021). A site's number counts its element's sites in the structure's order.", "Spin–orbit coupling is left out, which can move the gradients at and beside Sn. In our tests it moved some heavy elements' by next to nothing, and Bi's in Bi₂Se₃ by over half.", "The gradient at Ni is less sure than the known error says. In our repeats of gradients over 0.3 × 10²¹ V/m² that passed our other checks, our DFT code's and VASP's sizes differed by over a quarter at 17 of 48 sites of Ni and 12 of 44 of Ir, against 4% of all others."], "caution": "Some of these results are doubtful; see the notes after them.", "values": {"sites": {"Sr": {"Vzz_1e21_V_per_m2": 1.23, "asymmetry": 0.47, "isotope": "87Sr", "quadrupole_coupling_size_MHz": 9.09, "highest_NQR_line_MHz": 1.49}, "Ni": {"Vzz_1e21_V_per_m2": -0.17, "asymmetry": 0.0, "isotope": "61Ni", "quadrupole_coupling_size_MHz": 0.649, "highest_NQR_line_MHz": 0.325}, "Cu1": {"Vzz_1e21_V_per_m2": 0.62, "asymmetry": 0.0, "Vzz_axis": "along c", "isotope": "63Cu", "quadrupole_coupling_size_MHz": 3.29, "highest_NQR_line_MHz": 1.65}, "Cu2": {"Vzz_1e21_V_per_m2": -0.57, "asymmetry": 0.26, "Vzz_axis": "along c (towards a neighbouring Sn)", "isotope": "63Cu", "quadrupole_coupling_size_MHz": 3.02, "highest_NQR_line_MHz": 1.53}, "Sn1": {"Vzz_1e21_V_per_m2": -16.2, "asymmetry": 0.0}, "Sn2": {"Vzz_1e21_V_per_m2": -16.1, "asymmetry": 0.0}, "Sn3": {"Vzz_1e21_V_per_m2": -3.14, "asymmetry": 0.86}}}, "structure": {"cell": {"a": 4.527, "c": 10.655}, "sites": [["Sr", "2g", 0, 0.5, 0.24], ["Ni", "1a", 0, 0, 0], ["Cu", "1b", 0.5, 0.5, 0], ["Cu", "2g", 0, 0.5, 0.6368], ["Sn", "1c", 0.5, 0.5, 0.5], ["Sn", "1d", 0, 0, 0.5], ["Sn", "2g", 0, 0.5, 0.8834]], "relaxed_in": "r²SCAN", "starting_structure": "a calculated one from the Alexandria database"}, "ground_state": {"method": "r²SCAN", "program": "our DFT code", "energy_above_hull_meV_per_atom": 37, "magnetic_order": "none"}, "notes_on_the_results": {"notes": ["At Cu2, a coarser mesh of k-points changes the gradient by 14%.", "By Löwdin's projections, Cu1's d orbitals hold 9.74 electrons, and dxy + dx²−y² − (dxz + dyz)/2 − dz² is −0.01, with z along the axis of Vzz; Cu2's d orbitals hold 9.74 electrons, and dxy + dx²−y² − (dxz + dyz)/2 − dz² is −0.01, with z along the axis of Vzz. These counts move charge from anions to cations, so they compare only between sites with like neighbours, and to about 0.03 electron. A positive imbalance makes Vzz more positive, but uneven p orbitals, which aren't counted, often outweigh it.", "At Sr, Ni, Sn1, Sn2 and Sn3, a coarser mesh of k-points may change the gradient by up to a quarter, or by 0.04 × 10²¹ V/m² where it is small.", "Where the asymmetry is near 1, Vzz's sign and axis say little."]}, "run_times": {"this_property": ["Our DFT code, r²SCAN single point with electric field gradients (10 atoms, 1,800 k-points): 37 s on 16 vCPUs (AMD EPYC).", "Our DFT code, r²SCAN single point with electric field gradients (10 atoms, 800 k-points): 71 s on 4 vCPUs (AMD EPYC).", "Our DFT code, r²SCAN single point (10 atoms, 384 k-points): 52 s on 4 vCPUs (AMD EPYC).", "Together these used 18 vCPU-minutes."]}}